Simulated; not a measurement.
{"formula": "ThS", "space_group": "Fm-3m", "property": "relaxed structure and ground state", "method": {"name": "rVV10", "program": "VASP 6.6.1", "in_general": "The crystal is relaxed with density functional theory in VASP, a plane-wave PAW code, using rVV10, a nonlocal van der Waals functional, with spin. DFT starts from a learned potential's guess (PET-MAD or PET-OMat) where that lies near the starting structure, and from the starting structure too where the guess goes far. A few collinear magnetic orders are tried wherever a moment survives, and the relaxation keeps the starting symmetry unless such an order lowers it. All this is at 0 K, for perfectly ordered crystals, without zero-point energy, spin–orbit coupling or a Hubbard U. VASP gives the energies, forces and stresses, and our own optimiser moves the atoms and the cell, with the stress corrected for the finite cutoff."}, "notes": ["Thorium has no stable isotope, so this crystal is radioactive."], "structure": {"cell": {"a": 5.781}, "sites": [["Th", "4a", 0, 0, 0], ["S", "4b", 0.5, 0.5, 0.5]], "relaxed_in": "rVV10", "starting_structure": "a measured one from the Crystallography Open Database", "before_relaxation": {"space_group": "Fm-3m", "cell": {"a": 5.671}, "sites": [["Th", "4a", 0, 0, 0], ["S", "4b", 0.5, 0.5, 0.5]]}}, "values": {"volume_Å3_per_atom": 24.16, "density_g_per_cm3": 9.08, "formation_energy_eV_per_atom": -1.856, "band_gap_eV": 0.0, "magnetic_order": "none"}, "measured": ["Measured at an unlisted temperature: a = 5.671 Å (Lovell et al., Journal of Nuclear Materials 39, 303, 1971; COD 1538652). The relaxed volume is 5.9% larger."], "notes_on_the_results": {"notes": ["Relaxed ThS: space group Fm-3m, 2 atoms in the primitive cell, 24.16 Å³ per atom, 9.08 g/cm³", "Neighbours: Th has 6 S at 2.89 Å [ThS₆ octahedron]. S has 6 Th at 2.89 Å.", "Formation energy: −1.856 eV per atom, from fcc Th (space group Fm-3m) and orthorhombic S₈ (space group Fddd).", "Magnetism: no moments. No lower state came from starting with parallel spins. The first, coarse run had moments, which died in the relaxation.", "Band gap (rVV10): none, so it is a metal. The density of states at the Fermi level, averaged over about 0.1 eV, is 0.72 per eV per atom."]}, "run_times": {"this_calculation": ["VASP, rVV10 single point, 3 runs (2 atoms, light settings): from 11 s (9×9×9 k-mesh) to 18 s (9×9×9 k-mesh, spin-polarised) on 16 vCPUs (Intel Xeon), summing to 41 s.", "The learned potential PET-OMat, finite-difference Hessian to precondition DFT's relaxation, 3 runs (2 atoms): 8 to 10 s each on 4 vCPUs (Intel Xeon), summing to 26 s.", "VASP, rVV10 relaxation, 3 runs (2 atoms, 3 steps): from 44 s (13×13×13 k-mesh) to 64 s (1,024 k-points, spin-polarised) on 16 vCPUs, summing to 2.8 min.", "VASP, rVV10 single point with band energies (2 atoms, 1,024 k-points, bands at 96 k-points): 27 s on 16 vCPUs (Intel Xeon).", "Together these used 64 vCPU-minutes."]}}